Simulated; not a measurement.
{"formula": "KTlAgF6", "space_group": "C2", "property": "magnetic ordering temperature, exchange couplings and magnons", "method": {"name": "r²SCAN fit to collinear orders' energies, with a classical Monte Carlo", "program": "The DFT code and UppASD 6.0.2", "known_error": "Our tests had too few crystals with such spins to give its error."}, "notes": ["These values belong to the calculated collinear order, which may well not be the real one, and another order would have others.", "The couplings are from the energies of collinear orders, with the relaxed crystal held. 20 runs were made, in cells of up to 36 atoms. The k-meshes have 18 to 36 points.", "The model leaves out anisotropy, which can hold a collinear order against a small gain.", "The Curie–Weiss temperature is much rougher than an ordering temperature, and can have the wrong sign where couplings compete.", "A coupling's neighbours are the number of such pairs that an atom of its first site has, on average.", "With the same couplings, quantum spins S would have mean-field and Curie–Weiss temperatures (S + 1)/S times as large as these classical ones.", "The values leave out spin–orbit coupling.", "The remaining notes are on the crystal's structure and ground state.", "r²SCAN can choose the wrong magnetic order, or give one to a crystal that really has none."], "caution": "Some of these results are doubtful; see the notes after them.", "structure": {"cell": {"a": 6.135, "b": 9.838, "c": 5.471, "beta": 92.37}, "sites": [["K", "2a", 0, 0, 0], ["Tl", "2b", 0, 0.6658, 0.5], ["Ag", "2b", 0, 0.3241, 0.5], ["F", "4c", 0.1427, 0.4889, 0.6977], ["F", "4c", 0.1641, 0.8015, 0.7425], ["F", "4c", 0.1852, 0.1737, 0.6917]], "relaxed_in": "r²SCAN", "starting_structure": "a calculated one from the Alexandria database"}, "values": {"curie_temperature_K": null, "mean_field_temperature_K": null, "curie_weiss_temperature_K": 1.0, "model_keeps_the_order": false, "magnon_bandwidth_meV": null, "mean_spins_with_what_they_induce_μB": {"Ag": 1.0}, "chief_couplings": [{"pair": "Ag–Ag", "distance_Å": 5.8, "neighbours": 4, "J_meV": 0.06}, {"pair": "Ag–Ag", "distance_Å": 6.14, "neighbours": 2, "J_meV": 0.03}, {"pair": "Ag–Ag", "distance_Å": 7.88, "neighbours": 4, "J_meV": -0.01}, {"pair": "Ag–Ag", "distance_Å": 8.05, "neighbours": 2, "J_meV": -0.01}]}, "ground_state": {"method": "r²SCAN", "program": "dft", "energy_above_hull_meV_per_atom": 62, "magnetic_order": "ferromagnetic", "kind_of_order_is_decided_in_this_method": false}, "notes_on_the_results": {"notes": ["They are fitted to E = −Σ J e·e over pairs of unit vectors, so a positive J favours parallel spins. There are 7 couplings, out to 8.4 Å, which take in those of longer bonds. Of the couplings, 3 are too small to tell from none, and taken as none. The fit misses the energies by 0.00 meV per spin, where those energies span 0.29 meV per spin. Divalent silver is like divalent copper, for which KCuF₃ came out over four times too warm, and it has hardly been tested here.", "All of one atom's couplings add up to: Ag +0.27 meV.", "Cooled in UppASD, the model ends in another collinear order, 0.04 meV per spin below this order. That gain is 24.4% of the cooled state's energy. In that state the Ag–Ag pairs at 7.88 Å that are parallel in this order have a mean cosine of −1.00, and the Ag–Ag pairs at 8.05 Å that are parallel in this order have a mean cosine of −1.00.", "In a classical Monte Carlo (UppASD) the cooled state orders at 0.98 K, against 1.4 K in mean field. Since that state isn't the collinear order that was calculated, neither of its temperatures is given as a value.", "The remaining notes are on the crystal's structure and ground state.", "The magnetic order is undecided, since the lowest states are too close to rank with confidence.", "The gap depends on the order: in r²SCAN and on the same k-points, another state, with opposed spins and no net moment, has a gap that is 0.05 eV wider.", "Without a U, the gap in r²SCAN of a compound with moments on an open d shell can be several times too narrow."]}, "run_times": {"this_property": ["r²SCAN single point, 6 runs (18 atoms, spin-polarised): from 18 s (32 k-points) to 39 s (36 k-points) on 4 vCPUs (Intel Xeon), summing to 2.4 min.", "r²SCAN single point, 14 runs (spin-polarised): from 11 s (18 atoms, 36 k-points) to 58 s (36 atoms, 18 k-points) on 16 vCPUs (Intel Xeon), summing to 7.1 min.", "UppASD, classical Heisenberg Monte Carlo temperature scan with the model's ground state (1 spin and 6 couplings per cell, supercells of some thousands of spins): 23 s on 16 vCPUs (AMD EPYC).", "Together these used 2.2 vCPU-hours."]}}